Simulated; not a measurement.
{"formula": "V2OF5", "space_group": "P1", "property": "orbital make-up of the electronic states", "method": {"name": "r²SCAN+U (U = 1 eV on V), with Löwdin's projections of the states", "program": "our DFT code", "known_error": "In our tests on eleven compounds of Cr to Ni, VASP's U, which acts on other orbitals than our DFT code's, gave the d states 1 to 9 points more of the valence edge, in one made the lowest empty state another band's, and moved the d states' centre up by up to 0.4 eV and the anion's p down by up to 0.6 in the five where those were compared, while another choice of orbitals often changes a share by 10 to 60% of itself."}, "notes": ["Our DFT code projects the states on free atoms' orbitals, made orthogonal by Löwdin's method, and our own script averages over energy, so counts and shares are approximate.", "A shell's centre is the mean energy of the middle 80% of its filled states, over all its element's atoms, and its marks are the means around their 10% and 90% points. Its count includes its share of the bonds, so a formally empty shell has one too.", "What a shell has below the lowest energy that is counted, as in the 2s bands of N, O and F, is left out, so its count can be short.", "Energies are from the valence-band top, and states are counted down to −12 eV. A shell may have gaps between its marks, so its centre is a mean and needn't be a level. Weight in a distant band can pull a mark far out, and the centre too.", "The U lowers the filled states of the shell that it acts on and raises the empty ones, so these figures depend on its size.", "The shares of the highest filled and the lowest empty state are means over any states that are degenerate with them. Those within 0.3 eV can differ, since a flatter band nearby can outweigh that state.", "The rest of the states lies in shells that aren't named, such as most elements' outer s, or in no orbital, as between the atoms. Most metals' empty p shells aren't projected on, so their neighbours' counts and shares take in part of that weight.", "The remaining notes are on the crystal's structure and ground state.", "In our tests on five chlorides and bromides, the gap in r²SCAN with a U was up to 1.5 eV too narrow. We have tested no fluoride, whose gap may be several eV too narrow.", "r²SCAN+U can choose the wrong magnetic order, or give one to a crystal that really has none."], "caution": "The crystal's structure or ground state is in some doubt; see the notes after the results.", "values": {"filled_shells": {"V 3d": {"electrons_per_atom": 2.9, "centre_eV": -3.09, "lower_mark_eV": -6.5, "upper_mark_eV": -0.1}, "O 2p": {"electrons_per_atom": 4.6, "centre_eV": -3.83, "lower_mark_eV": -5.7, "upper_mark_eV": -2.8}, "F 2p": {"electrons_per_atom": 5.6, "centre_eV": -4.94, "lower_mark_eV": -6.6, "upper_mark_eV": -3.5}}, "shares_within_0.3_eV_of_the_valence_band_top_percent": {"V 3d": 81, "F 2p": 15, "O 2p": 2, "the rest": 1}, "shares_within_0.3_eV_of_the_conduction_band_bottom_percent": {"V 3d": 86, "F 2p": 11, "O 2p": 2, "the rest": 2}, "shares_of_the_highest_filled_state_percent": {"V 3d": 79, "F 2p": 17, "O 2p": 3, "the rest": 1}, "shares_of_the_lowest_empty_state_percent": {"V 3d": 87, "F 2p": 10, "O 2p": 2, "the rest": 1}, "other_spins_edge_below_the_valence_band_top_eV": 0.01, "other_spins_edge_above_the_conduction_band_bottom_eV": 0.26, "top_and_bottom_have_opposite_spins": true}, "structure": {"cell": {"a": 5.117, "b": 5.135, "c": 13.264, "alpha": 89.82, "beta": 89.9, "gamma": 60.2}, "sites": [["V", "1a", 0, 0, 0], ["V", "1a", 0.0131, 0.9684, 0.4954], ["V", "1a", 0.3386, 0.2914, 0.67], ["V", "1a", 0.3758, 0.3226, 0.1588], ["V", "1a", 0.6631, 0.6644, 0.8282], ["V", "1a", 0.7138, 0.6459, 0.3363], ["O", "1a", 0.4115, 0.0086, 0.745], ["O", "1a", 0.657, 0.253, 0.083], ["O", "1a", 0.9263, 0.7137, 0.4115], ["F", "1a", 0.0006, 0.5992, 0.7454], ["F", "1a", 0.0149, 0.3881, 0.2422], ["F", "1a", 0.0684, 0.6659, 0.084], ["F", "1a", 0.0655, 0.2629, 0.5795], ["F", "1a", 0.2688, 0.0606, 0.0817], ["F", "1a", 0.2685, 0.6507, 0.5839], ["F", "1a", 0.351, 0.7112, 0.9157], ["F", "1a", 0.3465, 0.9031, 0.4143], ["F", "1a", 0.4169, 0.5836, 0.2513], ["F", "1a", 0.6033, 0.9862, 0.2479], ["F", "1a", 0.606, 0.3974, 0.7437], ["F", "1a", 0.6642, 0.0592, 0.576], ["F", "1a", 0.7445, 0.9173, 0.9143], ["F", "1a", 0.7544, 0.2984, 0.4084], ["F", "1a", 0.9507, 0.3108, 0.9108]], "relaxed_in": "r²SCAN+U (U = 1 eV on V)", "starting_structure": "a calculated one from the Materials Project"}, "ground_state": {"method": "r²SCAN+U", "program": "our DFT code", "energy_above_hull_meV_per_atom": 0, "magnetic_order": "ferrimagnetic"}, "notes_on_the_results": {"notes": ["The remaining notes are on the crystal's structure and ground state.", "The electrons with a U may settle in several states, and this is the lowest that a search found in this cell."]}, "run_times": {"this_property": ["Our DFT code, r²SCAN+U single point with density of states (24 atoms, 108 k-points, 845-point k-mesh for the density of states, spin-polarised): 7.3 min on 16 vCPUs (AMD EPYC)."]}}